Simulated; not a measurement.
{"material": "GaN with Sc on 33.3% of the cation sites, with the dopants in quasi-random arrangement 3, stress-free", "wanted": "its permittivity, stiffness and piezoelectric constants", "series": ["GaN with 16 Sc on cation sites, in a cell of 48 formula units, stress-free: the dopants' arrangement changes", "GaN with n Sc on cation sites, in a cell of 48 formula units, with the dopants in quasi-random arrangement 3, stress-free: the number n changes"], "method": "Plane-wave PAW DFT in our DFT code, at 0 K, in a neutral periodic cell of 48 formula units, Ga32Sc16N48, with a smooth cutoff centred at 570 eV (510 in HSE06). Structures were searched with the learned potential PET-MAD, and relaxed on the forces of r²SCAN+rVV10. The cations are in one fixed quasi-random arrangement. The cell's a and c are relaxed, and it keeps its hexagonal shape. Values in r²SCAN, PBEsol, LDA and HSE06 are each relaxed again in that functional, on its own lattice. Gaps are between the last filled and the first empty level on four k-points that include Γ, after a search for lower electronic states. Optical permittivities and Born charges are by perturbation theory, on k-points that our DFT code refines. The ions' harmonic response, the stiffness and the Berry phases are by finite differences on a shifted 2×2×2 k-mesh, and in HSE06 on those four points.", "definitions": "Permittivities are relative and at fixed strain, stiffnesses are at fixed field, and piezoelectric constants are the proper ones. All are those of one domain, with no part from moving walls, hopping defects or a change of phase. Axis 3 is c, from a cation to the anion that it bonds along c, and the tensors are averaged about it. d33f = e33/C33 and e31f = e31 − e33·C13/C33 are a clamped film's, kt² = e33²/(e33² + ε₀·ε33·C33), and the sound speed is the longitudinal one at open circuit. The effective polar frequency is that at which one vibration with all the Born charges' strength would give the ions' part of the permittivity. The shifts are means along axis 3, for a field or a strain along it, and linearity is tested only there. Coordinations are Hoppe's effective ones.", "known_errors": ["Mean errors of r²SCAN+rVV10 against measurements at room temperature, with marks that were set beforehand: undoped wurtzites' stiffness, 5% on 15 values (mark 10%); undoped wurtzites' piezoelectric constants, 17% on 6 values (mark 20%); undoped wurtzites' static permittivity, 8% on 5 values (mark 15%); d33 in wurtzite alloys other than AlScN, 57% on 4 values (mark 30%), which misses; their gain in d33, 37% on 6 changes with doping (mark 50%); wurtzites' optical permittivity, 12% on 11 values (mark 10%) and 37% on 5 changes with doping (mark 50%), which misses.", "For GaN alone, the sizes were off by these amounts: static permittivity +0 to +1% (2 values); stiffness −2 to +5% (5 values); optical permittivity +1% (1 value).", "Most alloys' measured values are films' or resonators', and laboratories differ by up to about half, so that error may not all be the method's. Strained films, GaN's piezoelectric constants and hosts other than AlN, GaN and ZnO weren't checked against measurements.", "Against denser k-meshes, in three alloys, the semilocal permittivities, stiffnesses and e33 moved by 0.2% at most, and the shears' e by under 2%.", "In 8 polar cells VASP, along our DFT code's patterns of shifts, differed on average by 12.6% in the ions' part of ε33, 1.2% in e33 and 0.3% in C33.", "In 12 nitride alloys, the standard deviation between two or three quasi-random arrangements was 0 to 8% in e33, 1 to 12% in d33f and 0 to 5% in ε33."], "phases": {"wurtzite": {"static_permittivity_33": {"r²SCAN+rVV10": 13.07, "r²SCAN": 13.11, "PBEsol": 13.86, "LDA": 13.5, "HSE06": 12.65}, "static_permittivity_11": {"r²SCAN+rVV10": 10.71, "r²SCAN": 10.78, "PBEsol": 11.32, "LDA": 11.01, "HSE06": 10.34}, "optical_permittivity_33": {"r²SCAN+rVV10": 5.91, "r²SCAN": 5.89, "PBEsol": 6.45, "LDA": 6.35, "HSE06": 5.5}, "optical_permittivity_11": {"r²SCAN+rVV10": 5.78, "r²SCAN": 5.76, "PBEsol": 6.26, "LDA": 6.18, "HSE06": 5.38}, "e33_C_per_m2": {"r²SCAN+rVV10": 1.73, "r²SCAN": 1.63, "PBEsol": 1.72, "LDA": 1.83, "HSE06": 1.66}, "e31_C_per_m2": {"r²SCAN+rVV10": -0.51, "r²SCAN": -0.48, "PBEsol": -0.5, "LDA": -0.54, "HSE06": -0.49}, "e15_C_per_m2": {"r²SCAN+rVV10": -0.26, "r²SCAN": -0.23, "PBEsol": -0.25, "LDA": -0.28, "HSE06": -0.24}, "d33_pm_per_V": {"r²SCAN+rVV10": 12.3, "r²SCAN": 11.2, "PBEsol": 13.0, "LDA": 13.6, "HSE06": 11.2}, "d31_pm_per_V": {"r²SCAN+rVV10": -4.7, "r²SCAN": -4.3, "PBEsol": -5.0, "LDA": -5.2, "HSE06": -4.3}, "d15_pm_per_V": {"r²SCAN+rVV10": -3.3, "r²SCAN": -3.0, "PBEsol": -3.5, "LDA": -3.6, "HSE06": -2.9}, "d33f_pm_per_V": {"r²SCAN+rVV10": 7.34, "r²SCAN": 6.88, "PBEsol": 7.72, "LDA": 7.85, "HSE06": 6.91}, "e31f_C_per_m2": {"r²SCAN+rVV10": -1.42, "r²SCAN": -1.3, "PBEsol": -1.41, "LDA": -1.54, "HSE06": -1.32}, "thickness_coupling_kt2_percent": {"r²SCAN+rVV10": 9.9, "r²SCAN": 8.8, "PBEsol": 9.8, "LDA": 10.7, "HSE06": 9.3}, "C33_GPa": {"r²SCAN+rVV10": 236, "r²SCAN": 237, "PBEsol": 223, "LDA": 233, "HSE06": 240}, "C11_GPa": {"r²SCAN+rVV10": 286, "r²SCAN": 284, "PBEsol": 272, "LDA": 288, "HSE06": 291}, "C12_GPa": {"r²SCAN+rVV10": 143, "r²SCAN": 138, "PBEsol": 136, "LDA": 147, "HSE06": 139}, "C13_GPa": {"r²SCAN+rVV10": 123, "r²SCAN": 119, "PBEsol": 118, "LDA": 128, "HSE06": 120}, "C44_GPa": {"r²SCAN+rVV10": 78, "r²SCAN": 78, "PBEsol": 73, "LDA": 76, "HSE06": 82}, "sound_speed_along_c_km_per_s": {"r²SCAN+rVV10": 7.15, "r²SCAN": 7.15, "PBEsol": 6.94, "LDA": 7.05, "HSE06": 7.21}, "gap_eV": {"r²SCAN+rVV10": 2.82, "r²SCAN": 2.83, "PBEsol": 2.38, "LDA": 2.58, "HSE06": 3.61}, "lattice_constants_A": {"r²SCAN+rVV10": [3.3, 5.187], "r²SCAN": [3.305, 5.204], "PBEsol": [3.3, 5.187], "LDA": [3.27, 5.137], "HSE06": [3.304, 5.198]}, "what_explains_them_in_r²SCAN+rVV10": {"c_over_a": 1.572, "mean_u": 0.3867, "least_and_most_buckling_of_a_column_A": [0.46, 0.65], "volume_per_cation_site_A3": 24.45, "density_g_per_cm3": 5.125, "by_element": {"Ga": {"coordination": 4.0, "bond_A": 1.96, "bader_charge_e": 1.64, "born_charge_11_33_e": [2.71, 2.8], "shift_against_N_pm_per_MV_per_cm": 0.27, "shift_against_N_pm_per_percent_of_strain": 0.84}, "Sc": {"coordination": 4.0, "bond_A": 2.076, "bader_charge_e": 1.89, "born_charge_11_33_e": [3.05, 3.3], "shift_against_N_pm_per_MV_per_cm": 0.42, "shift_against_N_pm_per_percent_of_strain": 2.23}, "N": {"coordination": 3.9, "bond_A": 1.991, "bader_charge_e": -1.72, "born_charge_11_33_e": [-2.83, -2.96]}}, "largest_shear_stress_that_the_held_shape_leaves_GPa": 0.2, "effective_polar_frequency_11_33_per_cm": [539, 470], "ions'_part_of_the_permittivity_33": {"linear": 7.16, "between fields of ±1 MV/cm": 7.16}, "with_the_ions_clamped": {"e33_C_per_m2": -0.87, "C33_GPa": 360}, "ions'_part_of_e33_C_per_m2": {"linear": 2.6, "between strains of ±0.5%": 2.6}}}}, "changes": {"from": "GaN with Sc on 33.3% of the cation sites, stress-free", "the wurtzite phase's static permittivity along c": {"r²SCAN+rVV10": -0.08, "r²SCAN": -0.08, "PBEsol": -0.03, "LDA": -0.03, "HSE06": -0.07, "methods_agree_on_the_sign": "too close to tell"}, "the wurtzite phase's e33, in C/m²": {"r²SCAN+rVV10": -0.02, "r²SCAN": -0.01, "PBEsol": 0.01, "LDA": 0.01, "HSE06": 0.0, "methods_agree_on_the_sign": "too close to tell"}, "the wurtzite phase's d33 with its plane clamped, in pm/V": {"r²SCAN+rVV10": -0.14, "r²SCAN": -0.06, "PBEsol": 0.03, "LDA": -0.02, "HSE06": -0.01, "methods_agree_on_the_sign": "too close to tell"}, "the wurtzite phase's thickness coupling kt², in %": {"r²SCAN+rVV10": -0.2, "r²SCAN": -0.1, "PBEsol": 0.2, "LDA": 0.0, "HSE06": 0.0, "methods_agree_on_the_sign": "no"}, "the wurtzite phase's C33, in GPa": {"r²SCAN+rVV10": 2, "r²SCAN": 1, "PBEsol": 1, "LDA": 1, "HSE06": 1, "methods_agree_on_the_sign": "too close to tell"}}, "r²SCAN+rVV10_structure_of_the_wurtzite_phase": {"cell_A": [[9.899, 0.0, 0.0], [0.0, 11.431, 0.0], [0.0, 0.0, 10.373]], "fractional_positions": {"Ga": "0.9999 0.0051 0.0007; 0.1646 0.2476 0.0021; 0.9993 0.1656 0.2513; 0.1657 0.4067 0.2545; 0.9986 0.0050 0.5009; 0.1656 0.2483 0.5005; 0.0002 0.1634 0.7514; 0.0045 0.4911 0.0013; 0.9989 0.4961 0.5012; 0.9899 0.6638 0.7582; 0.1669 0.9245 0.7570; 0.3334 0.0089 0.0035; 0.4961 0.2486 0.9986; 0.3334 0.1697 0.2498; 0.4980 0.2521 0.5052; 0.3327 0.1645 0.7537; 0.4968 0.4141 0.7561; 0.3261 0.4893 0.0018; 0.5057 0.9206 0.2522; 0.3335 0.4959 0.5016; 0.3401 0.6630 0.7566; 0.4971 0.9200 0.7519; 0.8381 0.2474 0.9991; 0.6701 0.0076 0.5079; 0.8369 0.2480 0.5049; 0.6670 0.1712 0.7508; 0.8368 0.4131 0.7556; 0.8360 0.7535 0.0047; 0.6671 0.6708 0.2493; 0.8297 0.9223 0.2506; 0.6697 0.6727 0.7549; 0.8384 0.9160 0.7513", "Sc": "0.1661 0.4138 0.7426; 0.1645 0.7499 0.9761; 0.0008 0.6625 0.2394; 0.1633 0.9208 0.2403; 0.1632 0.7468 0.5132; 0.4977 0.4153 0.2448; 0.3320 0.0064 0.4949; 0.5002 0.7548 0.0001; 0.3290 0.6620 0.2444; 0.5009 0.7515 0.4958; 0.6703 0.0016 0.9874; 0.6663 0.1615 0.2510; 0.8358 0.4139 0.2450; 0.6687 0.5019 0.9826; 0.6689 0.4959 0.5104; 0.8355 0.7549 0.4929", "N": "0.9876 0.0062 0.1878; 0.1651 0.2435 0.1922; 0.0010 0.1679 0.4414; 0.1655 0.4136 0.4482; 0.0000 0.9997 0.6909; 0.1664 0.2374 0.6886; 0.0007 0.1664 0.9393; 0.1648 0.4097 0.9416; 0.0115 0.4891 0.1878; 0.1661 0.7523 0.1780; 0.0014 0.6565 0.4405; 0.1567 0.9172 0.4422; 0.9901 0.5041 0.6909; 0.1653 0.7502 0.7222; 0.9872 0.6550 0.9477; 0.1679 0.9329 0.9464; 0.3438 0.0062 0.1947; 0.4946 0.2440 0.1854; 0.3333 0.1795 0.4380; 0.4953 0.4132 0.4468; 0.3331 0.0005 0.6958; 0.4978 0.2495 0.6948; 0.3307 0.1698 0.9417; 0.4885 0.4102 0.9442; 0.3204 0.4889 0.1887; 0.5033 0.7557 0.2030; 0.3292 0.6584 0.4455; 0.5112 0.9268 0.4416; 0.3425 0.5031 0.6906; 0.5009 0.7525 0.7014; 0.3383 0.6511 0.9454; 0.4884 0.9261 0.9382; 0.6667 0.9925 0.1863; 0.8394 0.2425 0.1863; 0.6665 0.1717 0.4541; 0.8405 0.4090 0.4464; 0.6686 0.0015 0.7004; 0.8360 0.2490 0.6941; 0.6672 0.1788 0.9393; 0.8454 0.4083 0.9436; 0.6673 0.5103 0.1857; 0.8272 0.7583 0.1952; 0.6690 0.6630 0.4384; 0.8324 0.9328 0.4402; 0.6670 0.4997 0.7167; 0.8339 0.7522 0.6944; 0.6760 0.6793 0.9406; 0.8493 0.9126 0.9379"}}, "run_times": ["one phase's search with PET-MAD, and its r²SCAN+rVV10 relaxations in our DFT code, 2 runs (96 atoms): 112 to 164 s each on 8 vCPUs (AMD EPYC).", "r²SCAN+rVV10 relaxations and responses to fields and strains, for 1 phase, in our DFT code (96 atoms): 109 s on one H200.", "the phases relaxed again in r²SCAN, in our DFT code, with steps from PET-MAD (96 atoms): 52 s on 8 vCPUs (AMD EPYC).", "r²SCAN relaxations and responses to fields and strains, for 1 phase, in our DFT code (96 atoms): 78 s on one H200.", "the phases relaxed again in PBEsol, in our DFT code, with steps from PET-MAD (96 atoms): 53 s on 8 vCPUs (AMD EPYC).", "PBEsol relaxations and responses to fields and strains, for 1 phase, in our DFT code (96 atoms): 81 s on one H200.", "the phases relaxed again in LDA, in our DFT code, with steps from PET-MAD (96 atoms): 45 s on 8 vCPUs (AMD EPYC).", "LDA relaxations and responses to fields and strains, for 1 phase, in our DFT code (96 atoms): 63 s on one H200.", "HSE06 relaxations and responses to fields and strains, for 1 phase, in our DFT code (96 atoms): 200 s on one H200."]}